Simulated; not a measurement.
{"formula": "SnSe", "space_group": "Fm-3m", "property": "surface energy and work function", "of": {"face": "(1 1 0)", "terminations": ["SnSe, with SnSe at 2.12 Å beneath it as cut", "SnSe, with SnSe at 2.11 Å beneath it as cut"]}, "method": {"name": "r²SCAN+rVV10 on a slab", "program": "dft"}, "notes": ["The cut breaks 15.8 Sn–Se (2.99 Å) bonds per nm², for the two new faces together.", "The slab's two sides differ, so its energy and stress are their means, and any pair of numbers is in the order of the terminations.", "The slab is bare and stoichiometric. A learned potential (PET-OMat) chose its cut and starting positions, from which r²SCAN+rVV10 relaxed it.", "The values leave out spin–orbit coupling.", "The remaining notes are on the crystal's structure and ground state.", "A real form can lie above another if it is made at high pressure or temperature. DFT can also misrank two forms, as r²SCAN puts rutile above anatase, and hcp Co above bcc.", "The ground state's two gaps alone don't show whether spin–orbit coupling has inverted the bands."], "caution": "Some of these results are doubtful; see the notes after them.", "structure": {"cell": {"a": 5.982}, "sites": [["Sn", "4a", 0, 0, 0], ["Se", "4b", 0.5, 0.5, 0.5]], "relaxed_in": "r²SCAN+rVV10", "starting_structure": "a calculated one from the Materials Project", "slab": {"atoms": 14, "thickness_A": 14.8, "surface_cell": {"a": 4.23, "b": 5.98, "gamma": 90.0}}}, "values": {"mean_surface_energy_J_per_m2": null, "work_function_eV": null}, "ground_state": {"method": "r²SCAN+rVV10", "program": "dft", "energy_above_hull_meV_per_atom": 40, "magnetic_order": "none"}, "notes_on_the_results": {"notes": ["More than 3.5 Å below the face, neighbouring atoms move 0.5 Å against each other as the slab relaxes, so it may no longer be a piece of this crystal. So its figures are unreliable, and none is given as a value.", "The remaining notes are on the crystal's structure and ground state.", "The crystal lies 40 meV per atom above another structure of this formula, one from the Materials Project in space group Pnma.", "The ground state's bands, in r²SCAN+rVV10, touch or overlap only slightly, and that functional can close a real gap."], "on_the_method": {"known_error": "None applies, since it gives no value."}}, "run_times": {"this_property": ["The learned potential PET-OMat, first guess at the structure, which DFT may not use (2 atoms): 6 s on 4 vCPUs (AMD EPYC).", "The learned potential PET-OMat, screening and relaxations of candidate slabs, 3 runs (at most 128 atoms): from 22 s (1 face) to 67 s (7 faces) on 16 vCPUs (AMD EPYC), summing to 2.0 min.", "r²SCAN+rVV10 relaxation in a fixed cell, 4 runs (cell with vacuum): from 8 s (10 atoms, 81 k-points, 4 steps) to 61 s (14 atoms, 63 k-points, 12 steps) on 16 vCPUs (AMD EPYC), summing to 2.2 min.", "r²SCAN+rVV10 single point, 5 runs: from 21 s (10 atoms, 169 k-points, cell with vacuum) to 61 s (4 atoms, 1,976 k-points) on 4 vCPUs (AMD EPYC), summing to 3.4 min.", "r²SCAN+rVV10 single point, 3 runs (cell with vacuum): from 30 s (14 atoms, 130 k-points) to 39 s (20 atoms, 104 k-points) on 16 vCPUs (AMD EPYC), summing to 1.8 min.", "r²SCAN+rVV10 single point with band energies, 2 runs (cell with vacuum): 9 s (10 atoms, 169 k-points, bands at 23 k-points) and 55 s (28 atoms, 70 k-points, bands at 22 k-points) on 16 vCPUs (AMD EPYC).", "Together these used 2.1 vCPU-hours.", "These runs were for 4 cuts of its faces together."]}}